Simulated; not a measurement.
{"formula": "BaLaCrO4", "space_group": "I4mm", "property": "piezoelectric response", "method": {"name": "r²SCAN+U (U = 1 eV on Cr), from the Berry phases and stresses of strained cells, the Born charges and the vibrations at Γ, at 0 K, with those charges from Berry phases, and with the electronic permittivity in HSE06, in its magnetic order and averaged over that order's domains", "program": "dft", "known_error": "In our tests of r²SCAN on three crystals like wurtzite, d₃₃ was 2 to 20% from the measured one, and a soft crystal's coefficients, or those whose electrons' and atoms' parts largely cancel, can be much further off; none of those tests was on a magnet."}, "notes": ["Perturbation theory here doesn't take r²SCAN with spin, so the electronic permittivity, on which k² and g rest in part, is HSE06's. In our tests HSE06's electronic permittivity was 5% below the measured one in MnO, and 7 to 25% below PBEsol+U's in four oxides.", "The coefficients are the independent ones of one structural domain, in Voigt's notation, with x along a and y in the plane of a and b. e is for a held strain, and d for a free crystal. Both change sign in the inverted crystal.", "The remaining notes are on the crystal's structure and ground state.", "In our tests on oxides, the gap in r²SCAN with a U missed measured ones by 0.5 eV on average, and was about as often too wide as too narrow.", "r²SCAN+U can choose the wrong magnetic order, or give one to a crystal that really has none."], "caution": "Some of these results are doubtful; see the notes after them.", "structure": {"cell": {"a": 3.934, "c": 12.773}, "sites": [["Ba", "2a", 0, 0, 0], ["La", "2a", 0, 0, 0.2829], ["Cr", "2a", 0, 0, 0.645], ["O", "2a", 0, 0, 0.4738], ["O", "2a", 0, 0, 0.8008], ["O", "4b", 0, 0.5, 0.1547]], "relaxed_in": "r²SCAN+U (U = 1 eV on Cr)", "starting_structure": "a calculated one from the Alexandria database"}, "values": {"largest_longitudinal_e_C_per_m2": 0.79, "largest_longitudinal_d_pC_per_N": 5.7, "largest_shear_d_pC_per_N": 14.4, "size_of_hydrostatic_d_pC_per_N": 0.9, "largest_longitudinal_g_mV_m_per_N": 25.9, "largest_thickness_coupling_k2_percent": 1.2, "largest_shear_thickness_coupling_k2_percent": 5.5, "largest_clamped_film_e31f_C_per_m2": 1.05, "largest_harvesting_figure_GPa": 5.0, "e_C_per_m2": {"e15": 0.93, "e31": 0.18, "e33": 0.03}, "d_pC_per_N": {"d15": 14.4, "d31": 0.6, "d33": -0.3}, "elastic_constants_GPa": {"C11": 265, "C12": 76.9, "C13": 89.8, "C33": 252, "C44": 64.2, "C66": 78.9}}, "ground_state": {"method": "r²SCAN+U", "program": "dft", "energy_above_hull_meV_per_atom": 6, "magnetic_order": "antiferromagnetic"}, "notes_on_the_results": {"notes": ["The longitudinal e is largest in size along any direction 54° from c, at +0.79 C/m². Of that, +0.08 comes from the electrons with the atoms held, and +0.71 from the atoms' shifts, to which the vibration at 143 cm⁻¹ (46% O, 33% Ba and 21% Cr, by kinetic energy) gives +0.68.", "A plate's most nearly longitudinal thickness vibration has a coupling k² of up to 1.2%, with the plate's normal along (x, y, z) = (0.56, 0.56, 0.61). Along it, the static permittivity with the cell held is 23.9, and the stiffness against stretching is 235 GPa. A shear thickness vibration's k² is up to 5.5%, with the normal along any direction normal to c. Its motion is along (x, y, z) = (0.00, 0.00, 1.00) if the normal lies along x, with an e of 0.93 C/m² in size and a stiffness at zero field of 64.2 GPa. The static permittivity along that normal is 25.8.", "In a film that its substrate holds in the plane, the transverse coefficient e₃₁,f, which is the charge on its faces for a stretch in the plane, is up to 1.05 C/m² in size, with the film's normal along any direction 58° from c. With that normal, e₃₁,f is −1.05 C/m² for a stretch along (x, y, z) = (−0.53, 0.00, 0.85) if the normal lies between x and z, against −0.20 for one across that. Of the −1.05, −0.15 comes from the electrons with the atoms held, and −0.90 from the atoms' shifts, to which the vibration at 143 cm⁻¹ (46% O, 33% Ba and 21% Cr, by kinetic energy) gives −1.00. The harvesting figure e₃₁,f²/ε is up to 5.0 GPa, with the normal along any direction 57° from c, where the film's relative permittivity is 24.6.", "In size, the largest longitudinal d is 5.7 pC/N, along any direction 55° from c. The largest voltage coefficient g of a plate with electrodes on its faces, which is d over the free crystal's permittivity, both along its normal, is 25.9 mV m/N, along any direction 53° from c. The largest shear coefficient of any cut is 14.4 pC/N in size, with the field along any direction normal to c, and the shear in a plane that contains the field. The hydrostatic coefficient, which is the polarisation that an equal pressure on all sides gives, is 0.9 pC/N in size. For a field along the polar axis, in whichever sense gives the larger result, the least of the three principal strain coefficients is −0.3 pC/N. That is no further from zero than its error of 0.8 pC/N, so its sign isn't settled.", "For comparison, the crystal was relaxed again and calculated wholly in PBEsol, with a U of 2.8 eV on Cr. Its volume there is 2.3% smaller. Its gap on the k-mesh is then 2.28 eV. That gives a largest longitudinal e of 0.78 C/m² and d of 5.9 pC/N. That relaxation, and any run in PBEsol with phonons or Berry phases, count in this record's times, but not in its values."]}, "run_times": {"this_property": ["r²SCAN+U finite-difference Γ-point phonons with their ground state (14 atoms, 96 k-points, spin-polarised): 5.5 min on 16 vCPUs (Intel Xeon).", "r²SCAN+U single point with Berry-phase polarisation, 25 runs (14 atoms, spin-polarised): from 6 s (5×5×5 k-mesh) to 65 s (6×6×6 k-mesh) on 16 vCPUs, summing to 10 min.", "r²SCAN+U single point with Berry-phase polarisation (14 atoms, 5×5×5 k-mesh, spin-polarised): 40 s on 4 vCPUs (Intel Xeon).", "HSE06 single point (14 atoms, 36 k-points, spin-polarised): 26 s on 16 vCPUs (Intel Xeon).", "HSE06 DFPT permittivity and Born charges with their ground state (14 atoms, 36 k-points, further k-points of its own for the field's response, spin-polarised): 2.9 min on 32 vCPUs (Intel Xeon).", "PBEsol+U single point, 2 runs (14 atoms, spin-polarised): 12 s (48 k-points) and 20 s (200 k-points) on 4 vCPUs (AMD EPYC).", "PBEsol+U relaxation (14 atoms, 48 k-points, spin-polarised, 7 steps): 30 s on 4 vCPUs (AMD EPYC).", "PBEsol+U single point with band energies (14 atoms, 200 k-points, bands at 59 k-points, spin-polarised): 15 s on 16 vCPUs (AMD EPYC).", "PBEsol+U single point with band energies (14 atoms, 200 k-points, bands at 15 k-points, spin-polarised): 24 s on 4 vCPUs (AMD EPYC).", "PBEsol+U DFPT Γ-point phonons, permittivity and Born charges with their ground state (14 atoms, 96 k-points, further k-points of its own for the field's response, spin-polarised): 1.7 min on 16 vCPUs (Intel Xeon).", "PBEsol+U single point with Berry-phase polarisation, 7 runs (14 atoms, 5×5×5 k-mesh, spin-polarised): 18 to 44 s each on 4 vCPUs (Intel Xeon), summing to 3.4 min.", "Together these used 6.8 vCPU-hours."]}}